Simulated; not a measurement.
{"formula": "CuHg2AlSe4", "space_group": "I-4", "property": "quasiparticle band gap", "method": {"name": "G₀W₀ from HSE06 with the DFT code's correction for the incomplete basis, without phonons or spin–orbit coupling, but for the values that name the coupling", "program": "The DFT code, with the basis correction from", "known_error": "In our tests on 40 compounds of Cu, G₀W₀ from HSE06 with the basis correction and the self-energy's diagonal alone missed 27 measured band gaps by 0.2 eV on average (by 5% in the median) and by 0.9 at worst, and was too wide in 20 and too narrow in 7. It lay from 0.15 eV above to 0.96 eV above the 13 measured optical gaps, which excitons can lower, and differed from them by 14% in the median. Spin–orbit coupling was included in 1 of those tests."}, "notes": ["For the gap with spin–orbit coupling, each band edge is moved as the coupling moves it in r²SCAN."], "values": {"band_gap_eV": 1.13, "gap_type": "direct", "valence_top_at": "Γ", "conduction_bottom_at": "Γ", "least_direct_gap_eV": 1.13, "numerical_error_eV": 0.25, "quasiparticle_weight_at_valence_top": 0.74, "quasiparticle_weight_at_conduction_bottom": 0.79, "gap_between_the_same_states_in_HSE06_eV": 0.88, "gap_between_the_same_states_with_bare_exchange_eV": 7.0, "band_gap_with_spin_orbit_eV": 1.08, "least_direct_gap_with_spin_orbit_eV": 1.08}, "structure": {"cell": {"a": 5.887, "c": 11.466}, "sites": [["Cu", "2a", 0, 0, 0], ["Hg", "2b", 0, 0, 0.5], ["Hg", "2c", 0, 0.5, 0.25], ["Al", "2d", 0, 0.5, 0.75], ["Se", "8g", 0.21, 0.2506, 0.8758]], "relaxed_in": "r²SCAN+rVV10", "starting_structure": "a calculated one from the Alexandria database"}, "ground_state": {"method": "r²SCAN+rVV10", "program": "dft", "energy_above_hull_meV_per_atom": 7, "band_gap_eV": 0.15, "band_gap_with_spin_orbit_eV": 0.1, "magnetic_order": "none"}, "notes_on_the_results": {"notes": ["On 64 k-points, with the screening and the empty bands cut off at 100 eV, G₀W₀'s gap is an unconverged 0.82 eV between the final edge states. Extrapolating the mesh, from 32 and 64 points, changes that by +0.05 eV. The DFT code's own correction for the incomplete basis, taken from two further runs on that finer mesh, one without it and one with it and with the program's own choice of bands and screening cutoff, changes it by +0.25 eV. The numerical error is about ±0.25 eV, mostly from the basis. The basis's share of that error isn't measured for this crystal, but is taken as 40% of the correction, and at least 0.25 eV.", "The compact d levels of Cu converge very slowly with the basis in GW, so where they form a band edge, the gap rests on the DFT code's correction for that basis, and may be off by a few tenths of an eV.", "With the coupling, r²SCAN's least direct gap is 0.13 eV. Its bands are taken not to be inverted, since the states on the gap's two sides don't exchange their weights on the elements.", "As is usual, this G₀W₀ takes only the self-energy's diagonal, and linearises the quasiparticle equation. The weights Z are from the runs without the basis correction.", "The DFT code gives the quasiparticle levels and their correction for the basis, and our own scripts extrapolate them in k-points and interpolate them onto a denser mesh of k-points."]}, "run_times": {"this_property": ["G₀W₀@HSE06 quasiparticle energies with their ground state, 2 runs (8 atoms, 514 bands, 100 eV screening cutoff): 43 s (32 k-points) and 72 s (4×4×4 k-mesh) on 16 vCPUs (AMD EPYC).", "r²SCAN+rVV10 single point with band energies (8 atoms, 128 k-points, bands at 11 k-points): 15 s on 4 vCPUs (AMD EPYC).", "G₀W₀@HSE06 quasiparticle energies without the basis correction, with their ground state (8 atoms, 4×4×4 k-mesh, 514 bands, 100 eV screening cutoff): 9.2 min on 4 vCPUs (Intel Xeon).", "G₀W₀@HSE06 quasiparticle energies with the basis correction, with their ground state (8 atoms, 4×4×4 k-mesh, 330 bands, 100 eV screening cutoff): 8.5 min on 4 vCPUs (Intel Xeon).", "r²SCAN single point, 2 runs (8 atoms): 8 s (4×4×4 k-mesh) and 17 s (200 k-points) on 4 vCPUs (AMD EPYC).", "r²SCAN single point with band energies, 4 runs (8 atoms): from 13 s (128 k-points, bands at 3 k-points) to 29 s (128 k-points, bands at 97 k-points) on 4 vCPUs (AMD EPYC), summing to 70 s.", "r²SCAN+SOC single point with band energies, 2 runs (8 atoms, 75 k-points): 14 s (bands at 9 k-points) and 24 s (with a search for the band edges over many further k-points) on 16 vCPUs (AMD EPYC).", "Together these used 2.0 vCPU-hours."]}}